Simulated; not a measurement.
{"formula": "PrInO3", "space_group": "Pnma", "property": "orbital make-up of the electronic states", "method": {"name": "r²SCAN, with Löwdin's projections of the states", "program": "our DFT code", "known_error": "In our tests on 61 crystals, our DFT code and VASP agreed within 0.05 eV on a centre and 1 point on a share nine times in ten, but another choice of orbitals often changes a share by 10 to 60% of itself, and typically moves a centre by 0.1 eV, or by 0.3 for an early metal's d and 0.7 for a metal's p."}, "notes": ["Our DFT code projects the states on free atoms' orbitals, made orthogonal by Löwdin's method, and our own script averages over energy, so counts and shares are approximate.", "A shell's centre is the mean energy of the middle 80% of its filled states, over all its element's atoms, and its marks are the means around their 10% and 90% points. Its count includes its share of the bonds, so a formally empty shell has one too.", "What a shell has below the lowest energy that is counted, as in the 2s bands of N, O and F, is left out, so its count can be short.", "Energies are from the valence-band top, and states are counted down to −12 eV, or −17 for In 5s. A shell may have gaps between its marks, so its centre is a mean and needn't be a level. Weight in a distant band can pull a mark far out, and the centre too.", "The shares of the highest filled and the lowest empty state are means over any states that are degenerate with them. Those within 0.3 eV can differ, since a flatter band nearby can outweigh that state.", "The d shell of Pr is wide enough to take in part of the neighbours' states, so its weight in the filled states can be too high.", "These states are calculated without spin–orbit coupling, which would split In 5p.", "The remaining notes are on the crystal's structure and ground state.", "Pr is calculated as trivalent, with its 4f electrons held in the core, so their moment and levels are left out. Its PAW file is pslibrary's, regenerated with an added f projector that was set by agreement with VASP.", "Pr's filled 4f level can really lie above the anions' bands, and narrow the gap greatly.", "The gap in r²SCAN is usually too narrow, unless a real 4f level lies inside it."], "caution": "Some of these results are doubtful; see the notes after them.", "values": {"filled_shells": {"Pr 5d": {"electrons_per_atom": 1.2, "centre_eV": -2.2, "lower_mark_eV": -4.3, "upper_mark_eV": -0.9}, "In 5s": {"electrons_per_atom": 0.5, "centre_eV": -4.78, "lower_mark_eV": -8.0, "upper_mark_eV": -2.7}, "In 5p": {"electrons_per_atom": 0.7, "centre_eV": -2.75, "lower_mark_eV": -4.1, "upper_mark_eV": -1.4}, "O 2p": {"electrons_per_atom": 4.9, "centre_eV": -1.59, "lower_mark_eV": -3.8, "upper_mark_eV": -0.4}}, "shares_within_0.3_eV_of_the_valence_band_top_percent": {"O 2p": 93, "Pr 5d": 1, "the rest": 6}, "shares_within_0.3_eV_of_the_conduction_band_bottom_percent": {"In 5s": 36, "O 2p": 15, "In 5p": 1, "Pr 5d": 1, "the rest": 46}, "shares_of_the_highest_filled_state_percent": {"O 2p": 93, "the rest": 7}, "shares_of_the_lowest_empty_state_percent": {"In 5s": 36, "O 2p": 13, "the rest": 51}}, "structure": {"cell": {"a": 5.958, "b": 8.205, "c": 5.676}, "sites": [["Pr", "4c", 0.0606, 0.25, 0.4812], ["In", "4a", 0, 0, 0], ["O", "4c", 0.4526, 0.25, 0.6182], ["O", "8d", 0.1971, 0.5618, 0.6945]], "relaxed_in": "r²SCAN", "starting_structure": "a calculated one from the Materials Project"}, "ground_state": {"method": "r²SCAN", "program": "our DFT code", "energy_above_hull_meV_per_atom": 0, "magnetic_order_without_4f_moments": "none"}, "notes_on_the_results": {"notes": ["The rest of the states lies in shells that aren't named, such as most elements' outer s, or in no orbital, as between the atoms. At the conduction-band bottom it is so large that the named shells are a poor description. Most metals' empty p shells aren't projected on, so their neighbours' counts and shares take in part of that weight.", "The remaining notes are on the crystal's structure and ground state.", "Learned potentials relaxed some other structures of this formula and put them higher, and DFT didn't calculate them, so one may still be lower."]}, "run_times": {"this_property": ["Our DFT code, r²SCAN single point with density of states (20 atoms, 75 k-points, 700-point k-mesh for the density of states): 48 s on 16 vCPUs (AMD EPYC)."]}}